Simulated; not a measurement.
{"formula": "CuRhGeS4", "space_group": "Imma", "property": "large polarons", "method": {"name": "r²SCAN, by Fröhlich's model and Feynman's solution of it, from the band masses, the Born charges and the vibrations at Γ", "program": "dft", "known_error": "In our tests on six simple semiconductors and halides, the electrons' coupling lay within 20% of the value that follows from measurements in five (listed by Devreese, arXiv:cond-mat/0004497) and was half of it in CuCl (whose measured phonon we took from memory), and holes, edges of d or f bands and compounds of Pb, Bi or Po weren't tested."}, "notes": ["Masses are in electron masses, at the polar phonons' energy from each band edge, and α is the Fröhlich coupling. The model leaves out short-range forces, which can trap a carrier whatever its α.", "Here k is in the reciprocal vectors of the cell that is given.", "The remaining notes are on the crystal's structure and ground state.", "r²SCAN puts Cu's and Ag's filled d levels too high, so such a compound's gap is typically 0.6 to 1.1 eV too narrow, and can close."], "caution": "Some of these results are doubtful; see the notes after them.", "values": {"electron_frohlich_coupling": 0.239, "electron_polaron_binding_meV": 6.4, "electron_polaron_mass_m_e": 0.41, "hole_frohlich_coupling": 0.356, "hole_polaron_binding_meV": 9.5, "hole_polaron_mass_m_e": 0.75, "mean_longitudinal_polar_phonon_meV": 27}, "structure": {"cell": {"a": 6.99, "b": 7.059, "c": 9.795}, "sites": [["Cu", "4e", 0, 0.25, 0.6199], ["Rh", "4a", 0, 0, 0], ["Ge", "4c", 0.25, 0.25, 0.25], ["S", "8h", 0, 0.0109, 0.2413], ["S", "8i", 0.2271, 0.25, 0.0079]], "relaxed_in": "r²SCAN", "starting_structure": "a calculated one from the Alexandria database"}, "ground_state": {"method": "r²SCAN", "program": "dft", "energy_above_hull_meV_per_atom": 0, "magnetic_order": "none"}, "notes_on_the_results": {"notes": ["ε∞ is 12.31 and ε₀ is 15.6, and 1/ε∞ − 1/ε₀, as a mean over directions, is 0.0167. The longitudinal polar modes that screen most lie between 14 and 44 meV. One mean stands for them only roughly.", "Electrons, at Γ: the conductivity mass is 0.40, and α uses ⟨√m⟩² = 0.40. Summed over the polar modes, α is 0.24, and with a mean phonon of 27 meV the length √(ħ/2mω) is 18.7 Å. The polaron is bound by 6.4 meV, and its mass is 0.41.", "Holes, at a point near k = (0, 0, 0.27): the conductivity mass is 0.71, and α uses ⟨√m⟩² = 0.78. Summed over the polar modes, α is 0.36, and with a mean phonon of 27 meV the length √(ħ/2mω) is 13.6 Å. The polaron is bound by 9.5 meV, and its mass is 0.75. By direction and band, the masses run from about 0.41 to 1.6 or more, so one mass stands for them only roughly. Another valley at a point near k = (0, 0.24, 0), 0.05 eV further from the gap, is left out.", "With so narrow a calculated gap, ε∞ and a light band's mass can be far off, and the polarons' values with them."]}, "run_times": {"this_property": ["r²SCAN DFPT Γ-point phonons, permittivity and Born charges with their ground state (14 atoms, 180 k-points, further k-points of its own for the field's response): 2.1 min on 16 vCPUs (AMD EPYC).", "r²SCAN single point with band energies, 2 runs (14 atoms, 5×5×5 k-mesh): 8 s (bands at 56 k-points) and 9 s (bands at 105 k-points) on 16 vCPUs (AMD EPYC).", "r²SCAN single point with band energies, 3 runs (14 atoms, 5×5×5 k-mesh): from 13 s (bands at 7 k-points) to 14 s (bands at 15 k-points) on 4 vCPUs (AMD EPYC), summing to 40 s.", "Together these used 41 vCPU-minutes."]}}